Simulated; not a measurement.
{"formula": "CuScZrS4", "space_group": "Imma", "property": "spin–orbit splittings at the band edges", "method": {"name": "r²SCAN with spin–orbit coupling", "program": "dft", "known_error": "In our tests on 11 semiconductors with no atom heavier than tellurium, r²SCAN's split-off energies were typically 5% under the measured ones (in Carrier and Wei, arXiv:cond-mat/0403409), while its gaps are usually too narrow, and its spin splittings have had only one test against measurement (Sakano et al., arXiv:1205.3005)."}, "notes": ["The bands, and so the gap, were made self-consistent with spin–orbit coupling, with no atom moved.", "The crystal has an inversion, which with time reversal keeps every level twofold, so no band's spins are split.", "The remaining notes are on the crystal's structure and ground state.", "r²SCAN puts Cu's and Ag's filled d levels too high, so such a compound's gap is typically 0.6 to 1.1 eV too narrow, and can close."], "structure": {"cell": {"a": 7.382, "b": 7.361, "c": 10.425}, "sites": [["Cu", "4e", 0, 0.25, 0.6205], ["Sc", "4a", 0, 0, 0], ["Zr", "4c", 0.25, 0.25, 0.25], ["S", "8h", 0, 0.0054, 0.2487], ["S", "8i", 0.2434, 0.25, 0.0048]], "relaxed_in": "r²SCAN", "starting_structure": "a calculated one from the Alexandria database"}, "values": {"r²SCAN_gap_without_the_coupling_eV": 0.08, "r²SCAN_gap_with_the_coupling_eV": 0.08, "valence_top_at": "Γ", "conduction_bottom_at": "Γ", "valence_spin_splitting_meV": 0, "valence_spin_splitting_coefficient_α_eV_Å": 0, "conduction_spin_splitting_meV": 0, "conduction_spin_splitting_coefficient_α_eV_Å": 0}, "ground_state": {"method": "r²SCAN", "program": "dft", "energy_above_hull_meV_per_atom": 0, "magnetic_order": "none"}, "notes_on_the_results": {"notes": ["Without the coupling, the valence edge at Γ has three levels within 49 meV. With it, the second pair of levels there lies 22 meV lower than the first, and the third 50 meV lower. The closest fit to one threefold level has a split-off energy of 7.6 meV. That doesn't count as a value, since unrelated levels can fit so small an energy by chance.", "Without the coupling, the conduction edge isn't a threefold level that lies clear of the other bands, so it gets no split-off energy."]}, "run_times": {"this_property": ["r²SCAN+SOC single point with band energies (14 atoms, 5×5×5 k-mesh, with a search for the band edges): 3.0 min on 16 vCPUs (AMD EPYC)."]}}